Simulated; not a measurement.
{"formula": "Zr5Sb3As", "space_group": "P6_3/mcm", "property": "electron–phonon coupling and superconductivity", "method": {"name": "Harmonic phonons and their coupling to the electrons by linear response in r²SCAN, without spin–orbit coupling, and then the isotropic Eliashberg equations, with an assumed μ* of 0.13, the conventional value (arXiv:cond-mat/9604124), which we take at the phonons' root mean square energy", "program": "dft", "known_error": "In our tests on 39 superconductors it gave 0.3 to 5.5 times the measured transition temperature, and typically 1.3 times, on 20 its λ was typically 1.5 times the value inferred from experiment, and a few metals that hardly superconduct, or don't, got transitions of up to 12 K."}, "notes": ["The mesh of phonons stands for a supercell 12 Å wide. The electrons' smearing of 0.4 eV, with which the phonons were calculated, can hide a weak charge-density wave. For the sums over the Fermi surface, the phonons and their coupling were interpolated onto a much denser mesh.", "Our own script gets the gap at 0 K, which is Δ and not 2Δ, from the isotropic transition by Mitrović's fit, the coherence length from that gap, and the penetration depth from λ and the plasma energy, as means over directions for a crystal without defects."], "caution": "Some of these results are doubtful; see the notes after them.", "values": {"electron_phonon_coupling_lambda": 0.75, "lambda_by_the_element_that_moves": {"Zr": 0.42, "Sb": 0.25, "As": 0.08}, "three_lowest_branches_share_of_lambda_percent": 13, "most_strongly_coupled_share_of_the_zone_that_gives_half_of_lambda_percent": 48, "superconducting_temperature_K": 5.1, "superconducting_temperature_at_other_mu_star_K": {"0.10": 6.7, "0.16": 3.7}, "superconducting_temperature_anisotropic_K": 5.8, "superconducting_temperature_by_mcmillans_formula_K": 5.4, "superconducting_temperature_by_allen_and_dynes_formula_K": 5.6, "superconducting_gap_meV": 0.8, "gap_spread_percent": 47, "london_penetration_depth_nm": 80, "coherence_length_nm": 52, "sommerfeld_coefficient_with_phonon_enhancement_mJ_per_K2_per_mol_of_formula_units": 26, "states_of_both_spins_at_fermi_level_per_eV_per_atom": 0.71, "plasma_energy_eV": 3.2, "root_mean_square_fermi_speed_1e6_m_per_s": 0.35, "coupling_weighted_logarithmic_mean_phonon_energy_meV": 15, "coupling_weighted_root_mean_square_phonon_energy_meV": 17, "lambda_times_mean_square_phonon_energy_meV2": 220, "phonon_energy_below_which_half_of_lambda_lies_meV": 15, "highest_phonon_energy_meV": 33}, "structure": {"cell": {"a": 8.629, "c": 5.95}, "sites": [["Zr", "4d", "1/3", "2/3", 0], ["Zr", "6g", 0.2625, 0, 0.25], ["Sb", "6g", 0.6043, 0, 0.25], ["As", "2b", 0, 0, 0]], "relaxed_in": "r²SCAN", "starting_structure": "a calculated one from the Materials Project"}, "ground_state": {"method": "r²SCAN", "program": "dft", "energy_above_hull_meV_per_atom": 23, "magnetic_order": "none"}, "notes_on_the_results": {"notes": ["The density of states is averaged over much less than 0.1 eV, and a mean over that range differs from it.", "The anisotropic transition temperature is from equations that let the gap vary over the Fermi surface, and follow the density of states away from the Fermi level. At a quarter of that temperature, the middle 90% of the states at the Fermi level have gaps of 0.69 to 1.11 meV, a spread of 47% of their mean.", "With an eighth of the points on the mesh for the Fermi surface, λ comes out within 1%, and the transition within 0.1 K. The full mesh's density of states is within 3% of the converged one. The phonons' own mesh wasn't refined.", "The Fermi level lies on a narrow peak, where the density of states is 27% above its mean over about 0.2 eV either way. The smeared phonons don't feel that peak, and scattering would wash it out, so λ may be too high."]}, "run_times": {"this_property": ["r²SCAN single point (18 atoms, 36 k-points): 14 s on 4 vCPUs (AMD EPYC).", "r²SCAN single point (18 atoms, 324 k-points): 11 s on 16 vCPUs (AMD EPYC).", "r²SCAN relaxation (18 atoms, 175 k-points, 5 steps): 17 s on 16 vCPUs (AMD EPYC).", "r²SCAN DFPT electron–phonon coupling with its ground state, Boltzmann resistivity and Eliashberg equations (18 atoms, 6×6×6 k-mesh, 2×2×2 q-mesh, 14×14×14 fine k- and q-mesh): 17 min on 60 vCPUs (AMD EPYC).", "Together these used 17 vCPU-hours."]}}